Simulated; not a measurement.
{"formula": "CaNiIrP2", "space_group": "I-4m2", "property": "relaxed structure and formation energy", "method": {"name": "r²SCAN", "program": "dft", "known_error": "On compounds other than oxides and halides in our tests, it missed measured formation enthalpies by 0.06 eV per atom and volumes by 1.6% on average. Its competing phases and elements may have used any of our builds. Put on one zero, their energies agreed within 0.13 meV per atom in nine of ten, but about one magnetic run in fifty ended in another state."}, "notes": ["A learned potential took the relaxation's first steps, and DFT finished it. No distortion of lower symmetry was looked for, except any that an order of spins or orbitals brings, so the crystal may be unstable against one.", "The values with spin–orbit coupling rest on a further run, with no atom moved. All the others leave it out.", "The hull is built from a list of measured and predicted phases of these elements, in the same method. Most of those were relaxed by a learned potential and then loosely by DFT, which in a few left the potential's cell as it was.", "In our tests the cohesive energies of 22 transition metals missed by 0.4 eV per atom on average, and a compound carries its elements' errors in proportion.", "The states at the Fermi level are averaged over about 0.1 eV.", "Our list of phases has no other structure of this formula, so none was compared."], "values": {"formation_energy_eV_per_atom": -0.854, "energy_above_hull_meV_per_atom": 122, "cohesive_energy_eV_per_atom": 4.98, "band_gap_eV": 0.0, "states_at_fermi_level_per_eV_per_atom": 0.62, "unenhanced_sommerfeld_coefficient_mJ_per_K2_per_mol_of_atoms": 1.45, "density_g_per_cm3": 7.78, "volume_Å3_per_atom": 15.06, "magnetic_order": "none", "formation_energy_with_spin_orbit_eV_per_atom": -0.848, "band_gap_with_spin_orbit_eV": 0.0, "states_at_fermi_level_with_spin_orbit_per_eV_per_atom": 0.57, "dimensions_of_bonding": 3, "is_polar": false, "nearest_neighbours_Å": {"P–P": 2.3, "Ir–P": 2.34, "Ni–P": 2.34, "Ca–P": 3.03}, "neighbours": {"Ca": "8 P at 3.03 Å [2 more P at 3.63 Å]", "Ni": "4 P at 2.34 Å and 4 Ir at 2.81 Å [NiP₄ tetrahedron, angles 106 to 116°]", "Ir": "4 P at 2.34 Å and 4 Ni at 2.81 Å [IrP₄ tetrahedron, angles 106 to 116°]", "P": "1 P at 2.30 Å, 2 Ni at 2.34 Å, 2 Ir at 2.34 Å and 4 Ca at 3.03 Å"}, "shortest_distances_of_other_pairs_Å": {"Ca–Ni": 3.11, "Ca–Ir": 3.11, "Ca–Ca": 3.97, "Ni–Ni": 3.97, "Ir–Ir": 3.97}, "lowest_mixture_of_other_formulas": [{"formula": "CaIr2P2", "space_group": "P3_221", "share_of_atoms": 0.5, "formation_energy_eV_per_atom": -1.026, "structure_is_from": "the Materials Project"}, {"formula": "CaNi2P2", "space_group": "I4/mmm", "share_of_atoms": 0.5, "formation_energy_eV_per_atom": -0.927, "structure_is_from": "the Materials Project"}], "energy_above_that_mixture_meV_per_atom": 122}, "structure": {"cell": {"a": 3.97, "c": 9.558}, "sites": [["Ca", "2a", 0, 0, 0], ["Ni", "2c", 0, 0.5, 0.25], ["Ir", "2d", 0, 0.5, 0.75], ["P", "4e", 0, 0, 0.3799]], "relaxed_in": "r²SCAN", "before_relaxation": {"source": "a calculated one from the Alexandria database", "space_group": "I-4m2", "cell": {"a": 4.004, "c": 9.594}, "sites": [["Ca", "2a", 0, 0, 0], ["Ni", "2c", 0, 0.5, 0.25], ["Ir", "2d", 0, 0.5, 0.75], ["P", "4e", 0, 0, 0.3804]]}}, "notes_on_the_results": {"notes": ["Through its 8 P, Ca shares faces with 4 Ca, edges with 4 Ca, 4 Ni and 4 Ir, and corners with 8 Ni and 8 Ir. Through its 4 P, Ni shares edges with 4 Ca and 4 Ir, and corners with 8 Ca and 4 Ni (Ni–P–Ni 116°). Through its 4 P, Ir shares edges with 4 Ca and 4 Ni, and corners with 8 Ca and 4 Ir (Ir–P–Ir 116°).", "The formation energy is relative to fcc Ca, ferromagnetic fcc Ni, fcc Ir and black P (measured enthalpies usually start from red P or else from white P, which lies higher).", "No lower state came from starting with parallel or opposed spins. The first, coarse run had moments, which died in the relaxation."]}, "run_times": {"relaxation_and_ground_state": ["The learned potential PET-OMat, first guess at the structure, which DFT may not use (5 atoms): 10 s on 4 vCPUs (AMD EPYC).", "r²SCAN single point, 8 runs: from 8 s (5 atoms, 512 k-points, light settings) to 63 s (10 atoms, 256 k-points, spin-polarised, light settings) on 4 vCPUs (Intel Xeon), summing to 3.5 min.", "r²SCAN single point (10 atoms, 256 k-points, spin-polarised, light settings): 12 s on 16 vCPUs (AMD EPYC).", "r²SCAN relaxation, 2 runs (5 atoms, 512 k-points, spin-polarised, 6 steps): 41 to 45 s each on 4 vCPUs (Intel Xeon).", "r²SCAN single point with band energies (5 atoms, 576 k-points, bands at 284 k-points): 27 s on 4 vCPUs (Intel Xeon).", "r²SCAN single point with density of states (5 atoms, 243 k-points, 1,944-point k-mesh for the density of states): 19 s on 4 vCPUs (Intel Xeon).", "r²SCAN+SOC single point with density of states (5 atoms, 243 k-points, 1,944-point k-mesh for the density of states): 9 s on 16 vCPUs (AMD EPYC).", "Together these used 29 vCPU-minutes."]}}